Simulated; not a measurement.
{"formula": "C14H12O4", "space_group": "P-1", "property": "effective masses", "method": {"name": "r²SCAN+rVV10 without spin–orbit coupling or phonons, as the bare bands' conductivity masses, averaged over each edge's carriers at 300 K", "program": "The DFT code and BoltzTraP2 26.3.1"}, "notes": ["A carrier's mass is the harmonic mean over directions.", "The distance to the next band is the least at one k-point, among the states within 0.1 eV of the edge.", "Coordinates of k are in the reciprocal axes of the conventional cell.", "The remaining notes are on the crystal's structure and ground state.", "In a crystal of molecules, the gap in r²SCAN+rVV10 was typically 35 to 45% narrower than by G₀W₀ in our tests."], "caution": "Some of these results are doubtful; see the notes after them.", "values": {"electron_mass_mₑ": 3.5, "electron_masses_by_direction_mₑ": {"at 5° from a": 1.5, "at 8° from c": 8.7, "at 8° from the normal to the ac plane": 17}, "electron_density_of_states_mass_mₑ": 3.8, "effective_density_of_conduction_states_at_300_K_per_cm3": 1.9e+20, "conduction_bottom_at": "zone-boundary point k = (0.5, 0, −0.5)", "distance_to_the_next_conduction_band_eV": 0.12, "hole_mass_mₑ": 7.1, "hole_masses_by_direction_mₑ": {"at 8° from [111]": 3.3, "at 11° from a": 14, "at 20° from [01−1]": 19}, "hole_density_of_states_mass_mₑ": 8.5, "effective_density_of_valence_states_at_300_K_per_cm3": 6.2e+20, "valence_top_at": "zone-boundary point k = (0.5, 0, 0)", "distance_to_the_next_valence_band_eV": 0.0}, "structure": {"cell": {"a": 5.654, "b": 9.14, "c": 10.836, "alpha": 97.67, "beta": 94.01, "gamma": 102.13}, "sites": [["C", "2i", 0.0344, 0.1486, 0.2817], ["C", "2i", 0.0684, 0.9625, 0.8188], ["C", "2i", 0.1023, 0.8218, 0.6198], ["C", "2i", 0.2222, 0.4782, 0.1384], ["C", "2i", 0.2802, 0.5702, 0.2525], ["C", "2i", 0.29, 0.2817, 0.9754], ["C", "2i", 0.3074, 0.0458, 0.8234], ["C", "2i", 0.3379, 0.9056, 0.6204], ["C", "2i", 0.3658, 0.3767, 0.0976], ["C", "2i", 0.3732, 0.5402, 0.7086], ["C", "2i", 0.424, 0.1584, 0.9363], ["C", "2i", 0.4381, 0.0164, 0.7221], ["C", "2i", 0.431, 0.6315, 0.8243], ["C", "2i", 0.485, 0.5617, 0.3309], ["H", "2i", 0.0406, 0.0149, 0.1052], ["H", "2i", 0.0305, 0.6831, 0.2285], ["H", "2i", 0.0936, 0.7038, 0.4537], ["H", "2i", 0.0624, 0.4838, 0.0801], ["H", "2i", 0.2193, 0.2132, 0.2842], ["H", "2i", 0.2188, 0.5481, 0.6468], ["H", "2i", 0.3051, 0.34, 0.5208], ["H", "2i", 0.3172, 0.7097, 0.8516], ["H", "2i", 0.4435, 0.8814, 0.5435], ["H", "2i", 0.3897, 0.7871, 0.0777], ["H", "2i", 0.3772, 0.9197, 0.2777], ["H", "2i", 0.444, 0.1016, 0.0182], ["O", "2i", 0.0017, 0.2945, 0.4739], ["O", "2i", 0.1167, 0.2994, 0.908], ["O", "2i", 0.1497, 0.6722, 0.2956], ["O", "2i", 0.4717, 0.3471, 0.5588]], "relaxed_in": "r²SCAN+rVV10", "starting_structure": "a measured one from the Crystallography Open Database"}, "ground_state": {"method": "r²SCAN+rVV10", "program": "dft", "energy_above_hull_meV_per_atom": 194, "magnetic_order": "none"}, "notes_on_the_results": {"notes": ["HSE06 puts the valence top at zone-boundary point k = (0.5, 0, −0.5), so the holes' masses may differ from these.", "The remaining notes are on the crystal's structure and ground state.", "Its volume ends 6% smaller than in the measured structure from which it began. The calculation leaves out thermal and zero-point expansion."], "on_the_method": {"known_error": "We have no test on crystals of molecules or on bands as narrow as its electrons' and holes', whose masses depend strongly on the functional, and whose real carriers often hop as small polarons."}}, "run_times": {"this_property": ["r²SCAN+rVV10 single point with band energies, 5 runs (60 atoms, 20 k-points): from 11 s (bands at 58 k-points) to 1.8 min (bands at 320 k-points) on 16 vCPUs, summing to 3.9 min.", "BoltzTraP2, band interpolation and Boltzmann transport (60 atoms, 6 bands, 539 irreducible k-points): 5 s on 4 vCPUs (Intel Xeon).", "Together these used 62 vCPU-minutes."]}}